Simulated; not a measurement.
{"formula": "La2Pt4GaGe3", "space_group": "P-4m2", "property": "optical response and colour of a metal", "method": {"name": "r²SCAN", "program": "dft", "known_error": "In our tests on 21 metals, its reflectance near 633 nm missed the measured one by 4 percentage points in the median, but by 19 to 28 in copper, TiN and AuAl₂, and in an earlier test by 38 in VN."}, "notes": ["The spectrum is that of independent particles, without local fields or spin–orbit coupling. The free electrons' damping isn't calculated, but taken as 0.1 eV. The transitions between bands are smeared by 0.1 eV, and their lifetimes, which would smooth peaks and dips, are left out.", "A reflectance is a flat surface's at normal incidence, and the colour is that of its mirror reflection in daylight. They and ε are means over polarisations. The film is free-standing and has that mean ε, and the sunlight is AM1.5G. The sphere is far smaller than the wavelength, and a value for a range is a mean over photon energy. The dip is the lowest clear local minimum from 390 to 750 nm, and its place is only rough.", "r²SCAN misplaces the f levels of La, so the transitions from or to them are unreliable.", "The lowest plasmon is taken as the first energy at which ε₁ rises through zero with an ε₂ under 2, or under 5 if that zero is sharp. The strongest peak of energy loss can lie far higher. Over 8 eV ε₁ often grazes zero, so the plasmon can be many eV wide, and another zero could have counted. Its energy hasn't been tested against measurement."], "values": {"unscreened_plasma_energy_of_free_electrons_eV": 4.22, "least_unscreened_plasma_energy_over_polarisations_eV": 2.2, "polarisation_of_plasmon_and_onset": "across c", "lowest_plasmon_eV": 13.99, "interband_onset_eV": null, "reflectance_percent": {"450 nm": 44, "550 nm": 41, "633 nm": 52, "650 nm": 53}, "permittivity_at_633_nm": {"ε1": -3.1, "ε2": 11}, "dip_in_reflectance": {"wavelength_nm": 530, "reflectance_percent": 41}, "interband_ε2": {"0.5 eV": 71, "0.75 eV": 49, "1 eV": 32, "1.25 eV": 22, "1.5 eV": 18, "2 eV": 11, "3 eV": 8.1, "5 eV": 8.3}, "plasmonic_quality_−ε1/ε2_at_633_nm": 0.27, "colour_CIELAB": {"L*": 72, "a*": 7, "b*": 1, "C*": 7}, "sunlight_absorbed_by_an_opaque_piece_percent": 42, "daylight_through_a_10_nm_film_percent": 39, "width_of_hyperbolic_range_eV": 0.0, "absorption_of_a_small_sphere_in_water_um2_per_um3": {"400 to 700 nm": 22, "700 to 1350 nm": 6.6}, "mean_interband_ε2_from_800_to_2500_nm": 36}, "structure": {"cell": {"a": 4.384, "c": 10.122}, "sites": [["La", "2g", 0, 0.5, 0.2535], ["Pt", "1a", 0, 0, 0], ["Pt", "1b", 0.5, 0.5, 0], ["Pt", "2g", 0, 0.5, 0.6267], ["Ga", "1c", 0.5, 0.5, 0.5], ["Ge", "1d", 0, 0, 0.5], ["Ge", "2g", 0, 0.5, 0.8719]], "relaxed_in": "r²SCAN", "starting_structure": "a calculated one from the Alexandria database"}, "ground_state": {"method": "r²SCAN", "program": "dft", "energy_above_hull_meV_per_atom": 0, "magnetic_order": "none"}, "notes_on_the_results": {"notes": ["The free electrons' plasma energy is 4.22 eV (4.9 across c and 2.2 along c). The plasmon is given for light polarised across c, where the crystal conducts best. That polarisation's ε₁ first rises through zero at 2.17 eV, but with an ε₂ of 11 that is too damped to count as a plasmon. The lowest zero that is sharp, or has little loss, is the plasmon at 13.99 eV.", "Up to 8 eV, the mean ε₂ of the transitions between bands has a local peak of 10 at 4.4 eV. For light polarised across c, the ε₂ of the transitions between bands is already over 1 at 0.3 eV, the lowest energy that is looked at, so no onset is given. A clear window, in which it stays under 1 just above the plasmon, is looked for only where the plasmon lies under 5 eV.", "At 633 nm, by axis, ε is −1.3 + 12i across c and −6.6 + 9.4i along c. Depending on the polarisation, it reflects 48% across c and 60% along c, a contrast of 12 points.", "Between 0.5 and 5 eV, a small sphere of it in water absorbs with its most prominent peak at 2.16 eV, where its cross-section for each volume is 22 μm² per μm³ and ε is −2.4 + 7.6i for the polarisation that absorbs most. By 5 eV that cross-section has risen further, to 51. The sphere's plasmon needs ε₁ near −3.5 and a small ε₂.", "From 5.40 eV to 6.46 eV, ε₁ is negative for one polarisation and positive for another, and that is the widest of several such stretches. But to count as hyperbolic it has to be larger in size than ε₂ in both, and no such range is 0.05 eV wide. Within that stretch it comes nearest at 6.12 eV, where ε is 1.9 + 8.0i across c and −1.8 + 7.7i along c."]}, "run_times": {"this_property": ["r²SCAN single point with independent-particle optics (10 atoms, 294 k-points, 147-point k-mesh for the optics, 179 bands, k·p interpolation between the k-points): 2.4 min on 4 vCPUs (AMD EPYC)."]}}